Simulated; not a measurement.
{"formula": "HfCo3Si2", "space_group": "P6/mmm", "property": "plasma frequency and Fermi velocity", "method": {"name": "r²SCAN", "program": "The DFT code and BoltzTraP2 26.3.1", "known_error": "In our tests on 28 metals, its plasma frequencies missed the measured ones by 13% in the median and were mostly too high, most of all in the magnets Fe and FeSn, at 1.7 and 2.6 times the measured."}, "notes": ["BoltzTraP2 interpolated the bands from 210 irreducible k-points. The sums over the Fermi surface are at 300 K, without spin–orbit coupling. The plasma frequency is Drude's, unscreened. All electrons are taken to have one mean free path λ, which isn't calculated. Correlations that make electrons heavier are left out.", "The remaining notes are on the crystal's structure and ground state.", "r²SCAN puts the magnetic metals Cr, Fe and Co too low in energy beside many of their compounds, so one that has been made can seem unstable, most of all where that element is among its competing phases."], "values": {"plasma_frequency_eV": 4.91, "rms_fermi_velocity_1e5_m_per_s": 5.27, "resistivity_times_mean_free_path_1e-16_ohm_m2": 11.2, "lowest_plasma_frequency_eV": 2.89, "highest_plasma_frequency_eV": 7.45, "resistivity_times_mean_free_path_along_best_axis_1e-16_ohm_m2": 5.16, "resistivity_times_mean_free_path_along_worst_axis_1e-16_ohm_m2": 26.8}, "structure": {"cell": {"a": 4.938, "c": 3.527}, "sites": [["Hf", "1a", 0, 0, 0], ["Co", "3g", 0.5, 0, 0.5], ["Si", "2c", "1/3", "2/3", 0]], "relaxed_in": "r²SCAN", "starting_structure": "a calculated one from the Alexandria database"}, "ground_state": {"method": "r²SCAN", "program": "dft", "energy_above_hull_meV_per_atom": 42, "magnetic_order": "none"}, "notes_on_the_results": {"notes": ["The plasma frequency is 2.89 eV in the ab plane and 7.45 along c, with a root mean square of 4.91. On their own k-mesh, these sums have 0.41 states per eV and atom at the Fermi level.", "The resistivity times λ is 26.8 × 10⁻¹⁶ Ω m² in the ab plane and 5.16 along c, with a harmonic mean of 11.2."]}, "run_times": {"this_property": ["r²SCAN single point with band energies, 3 runs (6 atoms, 704 k-points): from 8 s (bands at 98 k-points) to 22 s (bands at 320 k-points) on 4 vCPUs (Intel Xeon), summing to 42 s.", "BoltzTraP2, band interpolation and Boltzmann transport, 2 runs (6 atoms, 4 bands): 4 s (98 irreducible k-points) and 5 s (210 irreducible k-points) on 4 vCPUs (Intel Xeon).", "Together these used 3.4 vCPU-minutes."]}}